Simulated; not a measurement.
{"formula": "Cu3O2(AsO4)", "space_group": "Cmc2_1", "property": "magnetic ordering temperature, exchange couplings and magnons", "method": {"name": "r²SCAN fit to collinear orders' energies, with a classical Monte Carlo", "program": "The DFT code and UppASD 6.0.2", "known_error": "Our tests had too few crystals with such spins to give its error."}, "notes": ["These values belong to the calculated collinear order, which may well not be the real one, and another order would have others.", "The couplings are from the energies of collinear orders, with the relaxed crystal held. 22 runs were made, in cells of up to 40 atoms. The k-meshes have 36 to 80 points.", "This fit gave KCuF₃ five times its measured temperature, so with spins on Cu its temperatures may be far too high.", "The model leaves out anisotropy, which can hold a collinear order against a small gain.", "The Curie–Weiss temperature is much rougher than an ordering temperature, and can have the wrong sign where couplings compete.", "A coupling's neighbours are the number of such pairs that an atom of its first site has, on average.", "With the same couplings, quantum spins S would have mean-field and Curie–Weiss temperatures (S + 1)/S times as large as these classical ones.", "An element's sites are numbered as they come in the structure.", "The remaining notes are on the crystal's structure and ground state.", "r²SCAN can choose the wrong magnetic order, or give one to a crystal that really has none."], "caution": "Some of these results are doubtful; see the notes after them.", "structure": {"cell": {"a": 8.083, "b": 11.538, "c": 5.214}, "sites": [["Cu", "4a", 0, 0.0077, 0], ["Cu", "8b", 0.1875, 0.3745, 0.1351], ["As", "4a", 0, 0.3009, 0.5831], ["O", "4a", 0, 0.3249, 0.9054], ["O", "4a", 0, 0.421, 0.3827], ["O", "8b", 0.1552, 0.0153, 0.7479], ["O", "8b", 0.17, 0.2328, 0.4738]], "relaxed_in": "r²SCAN", "starting_structure": "a calculated one from the Alexandria database"}, "values": {"neel_temperature_K": null, "mean_field_temperature_K": null, "curie_weiss_temperature_K": 20, "model_keeps_the_order": false, "magnon_bandwidth_meV": null, "mean_spins_with_what_they_induce_μB": {"Cu2": 1.0}, "chief_couplings": [{"pair": "Cu2–Cu2", "distance_Å": 3.03, "neighbours": 1, "spins": "opposed", "J_meV": -1.99}, {"pair": "Cu2–Cu2", "distance_Å": 3.9, "neighbours": 2, "spins": "opposed", "J_meV": 0.31}, {"pair": "Cu2–Cu2", "distance_Å": 4.01, "neighbours": 2, "spins": "parallel", "J_meV": 1.62}, {"pair": "Cu2–Cu2", "distance_Å": 5.05, "neighbours": 1, "spins": "opposed", "J_meV": 0.49}, {"pair": "Cu2–Cu2", "distance_Å": 5.21, "neighbours": 2, "spins": "parallel", "J_meV": -0.75}, {"pair": "Cu2–Cu2", "distance_Å": 5.6, "neighbours": 2, "spins": "opposed", "J_meV": -0.53}, {"pair": "Cu2–Cu2", "distance_Å": 5.6, "neighbours": 2, "spins": "opposed", "J_meV": 0.52}, {"pair": "Cu2–Cu2", "distance_Å": 5.86, "neighbours": 2, "spins": "opposed", "J_meV": -0.05}, {"pair": "Cu2–Cu2", "distance_Å": 6.03, "neighbours": 2, "spins": "opposed", "J_meV": 0.12}, {"pair": "Cu2–Cu2", "distance_Å": 6.38, "neighbours": 2, "spins": "parallel", "J_meV": 1.87}, {"pair": "Cu2–Cu2", "distance_Å": 7.04, "neighbours": 2, "spins": "parallel", "J_meV": 0.14}, {"pair": "Cu2–Cu2", "distance_Å": 7.26, "neighbours": 2, "spins": "opposed", "J_meV": 0.11}]}, "ground_state": {"method": "r²SCAN", "program": "dft", "energy_above_hull_meV_per_atom": 70, "magnetic_order": "antiferromagnetic", "kind_of_order_is_decided_in_this_method": false}, "notes_on_the_results": {"notes": ["Some of its fitted couplings may be false, so none of these values can be relied on.", "They are fitted to E = −Σ J e·e over pairs of unit vectors, so a positive J favours parallel spins. There are 14 couplings, out to 7.3 Å, which take in those of longer bonds. Of the couplings, 2 are too small to tell from none, and taken as none. The fit misses the energies by 0.04 meV per spin, where those energies span 8.1 meV per spin.", "All of one atom's couplings add up to: Cu2 +6.29 meV. In such a sum each counts as positive where it favours this order. In the model, parallel spins lie 0.54 meV per spin above this order, with the structure held.", "Cooled in UppASD, the model ends in a spiral or canted state, 0.12 meV per spin below this order. That gain is 3.8% of the cooled state's energy. In that state the Cu2–Cu2 pairs at 4.01 Å that are parallel in this order have a mean cosine of +0.61, and the Cu2–Cu2 pairs at 5.60 Å that are opposed in this order have a mean cosine of 0.00.", "In a classical Monte Carlo (UppASD) the cooled state orders at 8.7 K, against 25 K in mean field. Since that state isn't the collinear order that was calculated, neither of its temperatures is given as a value.", "The fit has strong couplings of opposite signs at about 5.6 Å. They may stand in for a longer bond that it lacks, in which case its ordering temperature and magnons may be far off.", "The remaining notes are on the crystal's structure and ground state.", "The magnetic order is undecided, since the lowest states are too close to rank with confidence.", "The gap depends on the order: in r²SCAN and on the same k-points, another state, with a net moment of 2.0 μB per formula unit, has a gap that is 0.05 eV narrower.", "Without a U, the gap in r²SCAN of a compound with moments on an open d shell can be several times too narrow."]}, "run_times": {"this_property": ["r²SCAN single point, 21 runs (spin-polarised): from 16 s (20 atoms, 80 k-points) to 49 s (40 atoms, 36 k-points) on 16 vCPUs (AMD EPYC), summing to 12 min.", "r²SCAN single point (20 atoms, 80 k-points, spin-polarised): 46 s on 4 vCPUs (AMD EPYC).", "UppASD, classical Heisenberg Monte Carlo temperature scan with the model's ground state (4 spins and 44 couplings per cell, supercells of some thousands of spins): 26 s on 16 vCPUs (AMD EPYC).", "Together these used 3.2 vCPU-hours."]}}